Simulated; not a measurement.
{"formula": "C18H9BO3", "space_group": "C2/c", "property": "band gap", "method": {"name": "HSE06, without phonons or spin–orbit coupling, but for the values that name the coupling", "program": "dft", "known_error": ""}, "notes": ["HSE06's band edges were sought on its k-mesh, at points where the ground state's bands lie at or near their edges, and where its own levels pointed to a narrower gap. So a place that symmetry doesn't fix is usually taken from those bands, and is only rough.", "Coordinates of k are in the reciprocal axes of the conventional cell."], "structure": {"cell": {"a": 16.772, "b": 10.361, "c": 7.145, "beta": 110.31}, "sites": [["C", "4e", 0, 0.005, 0.25], ["C", "4e", 0, 0.7447, 0.25], ["C", "8f", 0.0724, 0.1922, 0.8726], ["C", "8f", 0.0732, 0.0581, 0.8736], ["C", "8f", 0.072, 0.3993, 0.3726], ["C", "8f", 0.0746, 0.4668, 0.8772], ["C", "8f", 0.1423, 0.3311, 0.4934], ["C", "8f", 0.1442, 0.3959, 0.9953], ["C", "8f", 0.2121, 0.4033, 0.613], ["C", "8f", 0.2153, 0.4616, 0.1174], ["H", "4e", 0, 0.1096, 0.25], ["H", "8f", 0.1277, 0.004, 0.9669], ["H", "8f", 0.1437, 0.2266, 0.4972], ["H", "8f", 0.2287, 0.0888, 0.7874], ["H", "8f", 0.2332, 0.1492, 0.2896], ["B", "4e", 0, 0.6036, 0.25], ["O", "4e", 0, 0.335, 0.25], ["O", "8f", 0.1424, 0.2619, 0.9915]], "relaxed_in": "r²SCAN+rVV10", "starting_structure": "a measured one from the Crystallography Open Database"}, "values": {"band_gap_eV": 3.45, "gap_type": "indirect", "valence_top_at": "near k = (1.23, 0, −0.35)", "conduction_bottom_at": "zone-boundary point k = (1, 0, 0)", "least_direct_gap_eV": 3.5, "least_direct_gap_at": "near k = (0.57, 0, −0.02)", "band_gap_with_spin_orbit_eV": 3.45}, "ground_state": {"method": "r²SCAN+rVV10", "program": "dft", "energy_above_hull_meV_per_atom": 332, "band_gap_eV": 2.82, "magnetic_order": "none"}, "notes_on_the_results": {"notes": ["Spin–orbit coupling doesn't change the gap in r²SCAN on this structure, and so is taken not to change HSE06's."]}, "run_times": {"this_property": ["HSE06 single point with band energies (62 atoms, 30 k-points, bands at 7 k-points): 53 s on 32 vCPUs (Intel Xeon).", "r²SCAN single point, 2 runs (62 atoms): 4 s (24 k-points) and 17 s (72 k-points) on 16 vCPUs (AMD EPYC).", "r²SCAN single point with band energies, 2 runs (62 atoms, 24 k-points): 16 s (bands at 51 k-points) and 17 s (bands at 27 k-points) on 16 vCPUs.", "r²SCAN+SOC single point with band energies (62 atoms, 24 k-points, with a search for the band edges over many further k-points): 44 s on 16 vCPUs (Intel Xeon).", "Together these used 54 vCPU-minutes.", "Of these, the runs added for a study of the band edges with spin–orbit coupling (methods run: r²SCAN, r²SCAN+SOC) used 26 vCPU-minutes.", "A calculation may also rest on runs that weren't added for it."]}}